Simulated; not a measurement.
{"formula": "FeSi2", "space_group": "Cmce", "property": "relaxed structure and ground state", "method": {"name": "revPBE+D3", "program": "dft", "in_general": "The crystal is relaxed with density functional theory in a plane-wave PAW code, using revPBE+D3, with spin. That is revPBE, a GGA functional, with the D3(BJ) correction for dispersion forces. DFT starts from a learned potential's guess (PET-MAD or PET-OMat) where that lies near the starting structure, and from the starting structure too where the guess goes far. A few collinear magnetic orders are tried wherever a moment survives, and the relaxation keeps the starting symmetry unless such an order lowers it. All this is at 0 K, for perfectly ordered crystals, without zero-point energy, spin–orbit coupling or a Hubbard U."}, "values": {"volume_Å3_per_atom": 11.89, "density_g_per_cm3": 5.22, "formation_energy_eV_per_atom": -0.636, "band_gap_eV": 0.87, "least_direct_gap_eV": 0.92, "magnetic_order": "none"}, "structure": {"cell": {"a": 9.68, "b": 7.662, "c": 7.694}, "sites": [["Fe", "8d", 0.2147, 0, 0], ["Fe", "8f", 0, 0.1906, 0.1855], ["Si", "16g", 0.1265, 0.0465, 0.7254], ["Si", "16g", 0.1288, 0.2254, 0.4478]], "relaxed_in": "revPBE+D3", "starting_structure": "a measured one from the Crystallography Open Database", "before_relaxation": {"space_group": "Cmce", "cell": {"a": 9.863, "b": 7.791, "c": 7.833}, "sites": [["Fe", "8d", 0.2146, 0, 0], ["Fe", "8f", 0, 0.1914, 0.1851], ["Si", "16g", 0.1273, 0.045, 0.7261], ["Si", "16g", 0.1282, 0.2254, 0.4488]]}}, "measured": ["Measured at an unlisted temperature: a = 9.863 Å, b = 7.791 Å and c = 7.833 Å (Dusausoy et al., Acta Crystallographica B 27, 1209, 1971; COD 2106045). The relaxed volume is 5.2% smaller. In the measured cell, the relaxed fractional coordinates put every atom within 0.02 Å of its measured place."], "notes_on_the_results": {"notes": ["Relaxed FeSi₂: space group Cmce, 24 atoms in the primitive cell, 11.89 Å³ per atom, 5.22 g/cm³", "Neighbours: Fe1 has 8 Si at 2.30 to 2.34 Å and 2 Fe at 2.91 Å. Fe2 has 8 Si (4 at 2.30, 2 at 2.38 and 2 at 2.39 Å) and 2 Fe at 2.91 Å. Si1 has 4 Fe at 2.30 to 2.38 Å and 5 Si at 2.42 to 2.54 Å. Si2 has 4 Fe (2 at 2.30, 1 at 2.33 and 1 at 2.39 Å) and 5 Si at 2.45 to 2.54 Å.", "Formation energy: −0.636 eV per atom, from ferromagnetic bcc Fe (space group Im-3m) and Si (space group Fd-3m).", "Magnetism: no moments survive from a start with parallel spins.", "Band gap (revPBE+D3): 0.87 eV, indirect, from the zone-boundary point k = (1, 0, 0) to a point near k = (0.1, 0, 0.33). The least direct gap is 0.92 eV, at a point near k = (0, 0, 0.31). Here k is in the reciprocal axes of the conventional cell."]}, "run_times": {"this_calculation": ["revPBE+D3 single point, 2 runs (24 atoms): 12 s (128 k-points) and 13 s (36 k-points, spin-polarised) on 4 vCPUs (AMD EPYC).", "revPBE+D3 relaxation (24 atoms, 60 k-points, 6 steps): 9 s on 16 vCPUs (AMD EPYC).", "revPBE+D3 single point with band energies (24 atoms, 72 k-points, bands at 102 k-points): 16 s on 16 vCPUs (Intel Xeon).", "revPBE+D3 single point with band energies (24 atoms, 72 k-points, bands at 22 k-points): 14 s on 4 vCPUs (AMD EPYC).", "s-dftd3, D3 dispersion energies at several volumes (24 atoms): 1 s on 4 vCPUs (AMD EPYC).", "Together these used 9.3 vCPU-minutes."]}}